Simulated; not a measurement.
{"formula": "Ca2MgPd2", "space_group": "Immm", "property": "electric field gradients and quadrupole couplings", "method": {"name": "r²SCAN", "program": "dft", "known_error": "In our tests on 74 crystals, 83 quadrupole couplings of various elements lay typically 10% from the measured ones, and within 25% four times in five, though small ones can be far off."}, "notes": ["The gradients are for atoms at rest. Vzz is the tensor's principal value of largest size. A coupling is the size of eQVzz/h, for the isotope's tabulated quadrupole moment Q (Stone, IAEA, INDC(NDS)-0833, 2021)."], "caution": "Some of these results are doubtful; see the notes after them.", "values": {"sites": {"Ca": {"Vzz_1e21_V_per_m2": -1.84, "asymmetry": 0.95, "isotope": "43Ca", "quadrupole_coupling_size_MHz": 1.82, "highest_NQR_line_MHz": 0.352}, "Mg": {"Vzz_1e21_V_per_m2": 2.27, "asymmetry": 0.81, "Vzz_axis": "along c", "isotope": "25Mg", "quadrupole_coupling_size_MHz": 10.9, "highest_NQR_line_MHz": 2.98}, "Pd": {"Vzz_1e21_V_per_m2": null}}}, "structure": {"cell": {"a": 4.309, "b": 5.91, "c": 8.891}, "sites": [["Ca", "4i", 0, 0, 0.3003], ["Mg", "2b", 0, 0.5, 0.5], ["Pd", "4g", 0, 0.2653, 0]], "relaxed_in": "r²SCAN", "starting_structure": "a calculated one from the Materials Project"}, "ground_state": {"method": "r²SCAN", "program": "dft", "energy_above_hull_meV_per_atom": 0, "magnetic_order": "none"}, "notes_on_the_results": {"notes": ["In 10²¹ V/m², Vzz comes out as −10.8 (asymmetry 0.22) at Pd. That isn't given as a value, since it's what is left of large parts that cancel, on which our codes have disagreed.", "At Ca, a coarser mesh of k-points may change the gradient by up to a quarter, or by 0.04 × 10²¹ V/m² where it is small.", "Where the asymmetry is near 1, Vzz's sign and axis say little."]}, "run_times": {"this_property": ["r²SCAN single point with electric field gradients (5 atoms, 3,645 k-points): 12 s on 16 vCPUs (Intel Xeon).", "r²SCAN single point with electric field gradients (5 atoms, 1,728 k-points): 12 s on 4 vCPUs (AMD EPYC).", "Together these used 4.0 vCPU-minutes."]}}